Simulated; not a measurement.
{"material": "amorphous Sn₇₇Zn₁₃Mg₁₀ oxide", "family": "amorphous oxide semiconductors", "design": {"base": "Sn", "second": "Zn", "second_percent": 13, "third": "Mg", "third_percent": 10, "fourth": null, "fourth_percent": 0}, "nominal_atomic_percent": {"Mg": 3.61, "O": 63.9, "Sn": 27.8, "Zn": 4.69}, "method": "The learned potential PET-MAD-S 1.6 cooled 6 melts of about 101 atoms (starting temperature 3200 to 3900 K) at 71 to 85 K/ps, with its pressure corrected to DFT's, to 45% of their starting temperature, and then to 300 K in a few ps. r²SCAN+rVV10 then relaxed each glass's atoms and volume at 0 K. Springs kept the hot anions from pairing. So fast a quench leaves more disorder than a real glass has, and the composition may really crystallise or unmix. VASP then calculated the cells in r²SCAN+rVV10 at one k-point, without spin. A cell counts as relaxed if no force is over 0.15 eV/Å. A learned potential proposes how the ions follow a strain or a field, and directions in which it slides are pinned. That can leave one cell's modulus a fifth too high. The moduli are Voigt's averages, an upper bound. Neighbours are counted within 1.32 times the cation's usual distance to its three nearest anions, and their means are over the cations. The mean bond length averages each kind of bond's median. The formation energy is from the elements' crystals and molecules, whose runs had their own cutoff and k-meshes, with no correction. The electrons' responses are plain r²SCAN's. ε∞ is from our DFT code, by perturbation theory on a 3×3×3 mesh, with the cells as VASP had relaxed them. The ions' part of κ is VASP's, with Born charges from a finite field at one k-point. The spectrum is VASP's, of independent electrons on a 3×3×3 mesh, with the empty bands raised by HSE06's shift. Tauc's line is fitted where α is 30,000 to 200,000 per cm, and no gap is given where it ends well below the cells' lowest transitions. The index is at 633 nm, from our DFT code's ε∞, with that spectrum's dispersion.", "check_against_measurements": {"summary": "Against measurements on dense films and bulk glasses of oxides and oxynitrides, this method's mean error, and its root-mean-square error in a change, were: density 1% low and 5% (45 cases); Young's modulus 18% low and 21% (29 cases); index 1% high and 3% (34 cases); dielectric constant κ 3% low and 37% (76 cases); Tauc gap 13% low and 23% (31 cases, and 1 with no value). Over amorphous materials of all sorts, they were 1% high and 2% for 50 bond lengths, and 1% high and 13% for 53 coordination numbers. No formation energy or thermal conductivity was compared. Those cases had ε∞ from VASP's finite field at one k-point, so the index and κ with our DFT code's ε∞ haven't been compared with measurements.", "properties": {"density": {"bar": "met", "least_change_taken_as_resolved": "12%"}, "Young's modulus": {"bar": "missed, with an error in a change of 21% (23% among films), against a bar of 11% and 64% for predicting no change", "least_change_taken_as_resolved": "26%"}, "refractive index": {"bar": "missed, with an error in a change of 4.1% among films, against a bar of 3.5% and 19% for predicting no change", "least_change_taken_as_resolved": "7%"}, "dielectric constant κ": {"bar": "missed, with an error in a change of 37% (45% among films), against a bar of 15% and 90% for predicting no change", "least_change_taken_as_resolved": "57%"}, "mean bond length": {"bar": "missed, with an error in a change of 2.7% among films, against a bar of 2% and 22% for predicting no change", "least_change_taken_as_resolved": "4%"}, "mean coordination number": {"bar": "missed, with an error in a change of 13% (15% among films), against a bar of 10% and 69% for predicting no change", "least_change_taken_as_resolved": "17%"}}}, "density_g_per_cm3": {"mean": 6.21, "standard_error": 0.079, "cells": 6}, "youngs_modulus_gpa": {"mean": 116.211, "standard_error": 4.276, "cells": 6}, "refractive_index": {"mean": 2.106, "standard_error": 0.01, "cells": 4}, "static_dielectric_constant": {"mean": 14.451, "standard_error": 0.421, "cells": 4}, "mean_coordination": {"mean": 5.601, "standard_error": 0.03, "cells": 6}, "mean_bond_length_angstrom": {"mean": 2.057, "standard_error": 0.004, "cells": 6}, "formation_energy_ev_per_atom": {"mean": -1.81, "standard_error": 0.009, "cells": 6}, "reuss_lower_bound_on_youngs_modulus_gpa": 103.378, "neighbours": {"Mg": {"O": {"number": 5.136, "median_distance_angstrom": 2.036}}, "O": {"Mg": {"number": 0.293, "median_distance_angstrom": 2.036}, "Sn": {"number": 2.531, "median_distance_angstrom": 2.065}, "Zn": {"number": 0.339, "median_distance_angstrom": 2.014}}, "Sn": {"O": {"number": 5.815, "median_distance_angstrom": 2.065}}, "Zn": {"O": {"number": 4.679, "median_distance_angstrom": 2.014}}}, "notes_on_the_results": {"remarks": ["HSE06's highest filled and lowest empty levels at Γ, which may be a defect's, lie 2.50, 2.10, 2.05, 2.21 eV apart in the cells. It puts the six levels on each side of the gap 1.14 eV further apart, on average, than r²SCAN does.", "No Tauc gap is given, since the fitted line ends below the cells' lowest transitions.", "The cells' own indices are 2.105, 2.133, 2.093, 2.091, and those cells' mean density is 6.261 g/cm³."]}, "run_times": ["r²SCAN response to a field in our DFT code, 4 runs (100 to 102 atoms): 28 to 35 s each on one H100."]}